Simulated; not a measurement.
{"material": "amorphous SiO₂/largely crystalline HfO₂ with an oxide layer of 50% In and 50% Li, at 3.6×10¹⁴ cations/cm²", "family": "thinner and thicker dipole layers between amorphous silica and largely crystalline hafnia", "design": {"dopant": "Li", "codopant": "In", "share": 50, "cations": 4}, "added_cations_1e14_per_cm2": {"In": 1.81, "Li": 1.81}, "method": "Learned potentials made this structure. NEP89 quenched the two films, and PET-MAD relaxed them, and then, with every mass set to 25 u, melted the middle of the stack at 5000 K, held it at 3200 K for 4.5 ps, cooled it to 1400 K in 9 ps and then to 100 K, and relaxed it. r²SCAN at 500 eV (PAW, Γ point, dipole correction) then relaxed it for up to 12 steps, towards 0.12 eV/Å. Atoms tagged 0 stayed where the potentials put them, and those tagged 2 moved as one body. The undoped stacks' and crystalline oxides' values were calculated beforehand in the DFT code, with the same PAW files. A threshold shift is the vacuum step of a blank, which is the same stack with a layer of HfO₂, less this stack's. The blank's layer has as many cations as this one. What HSE06 adds to the blank is taken from a blank with eight. No cell was tested for whether bonds still join the silica to the hafnia.", "check_against_measurements": "At this dose the method failed its check. With La, Al and Y, mean shifts from the blank were 0.165 V off, where predicting no shift gives 0.166, though the three came out in the measured order. From the stack with no layer, which wasn't the check's zero, they were 0.05 V off. The measured values were interpolated or scaled from other doses, and the other elements and quantities are unchecked at this one. No measured shift was compared for In. No measured shift was compared for Li.", "limits": "There is no silicon channel, gate metal or fixed charge, and the layer was put at the interface by hand. The potentials have no explicit long-range electrostatics. PET-MAD's energies favour large dipoles more than r²SCAN's do, so it probably exaggerates differences between layers. The slab's free faces can set its gap. The melt's height is fixed by an assumed volume for each oxide, which the added thickness mostly repeats.", "note": "This is one small glass. Its step scatters from glass to glass by 0.6 to 1.2 V, depending on the layer, so only the mean of many is a prediction. A state's shares are as the DFT code divides it among the atoms, and another division would give other shares.", "zero_of_the_shifts": "The blank only adds HfO₂ to HfO₂, which should shift nothing, yet its vacuum step lies 0.21 ± 0.05 V from that of the stack with no layer, for an unknown cause. So the zero of these shifts is unsure by about that much, and those from the blank were mostly more negative than the measured ones.", "threshold_shift_of_all_cells_V": {"mean": -0.477, "standard_error": 0.083, "cells": 128, "mean_from_the_stack_with_no_layer": -0.264}, "r2SCAN": {"vacuum_step_hafnia_less_silica_eV": -1.301, "slab_gap_eV": 3.725, "highest_filled_state_shares": {"Si": 0.0, "O": 0.95, "Hf": 0.05, "In": 0.0, "Li": 0.0}, "lowest_empty_state_shares": {"Si": 0.04, "O": 0.5, "Hf": 0.05, "In": 0.4, "Li": 0.01}, "threshold_shift_V": -0.562, "largest_force_left_eV_per_angstrom": 0.402, "dopants": {"In": {"effective_coordination_number": 4.32, "oxygen_bond_angstrom": 2.085, "share_of_its_oxygens_on_Si": 0.67, "share_of_its_oxygens_on_Hf": 0.44}, "Li": {"effective_coordination_number": 3.13, "oxygen_bond_angstrom": 1.914, "share_of_its_oxygens_on_Si": 0.43, "share_of_its_oxygens_on_Hf": 0.86}}, "Si_O_Si_bridges": 41, "oxygens_on_one_Si": 14, "O_O_bonds": 0}, "structure_from_the_learned_potentials": {"cell_angstrom": [10.5, 10.5, 27.0], "elements": "Si O Si O O O O O O Si O O O O Si Si O Si O Si O O O O Si O Si Si O O Si O O Si Si Si O O O Si O Si O O O Si Si Si Si O O O O O O O O O O O Si Si O O Si O O Si O O O O Hf O O O O O O O O O O O Hf Hf Hf O Hf O O O O O Hf Hf O O Hf O Hf O O O Hf O O O O Hf Hf O O Hf O O O O Hf Hf O O Hf Hf O O Hf O O Hf O O O Hf Hf O O O Hf O Hf O Hf O O O In O Li Li O In", "tags": "11101010110010101110000110000110000010011010110111100110111000100001110011112122211211121222111221212222121122212221211121121112211112211221222211111111", "positions_angstrom": [[2.791, 8.529, 11.605], [0.052, 1.055, 10.4], [0.691, 9.566, 16.878], [9.895, 1.526, 6.086], [2.963, 4.303, 12.097], [2.95, 8.216, 5.364], [1.531, 7.483, 11.658], [3.954, 6.67, 8.789], [8.161, 5.204, 12.699], [10.232, 1.198, 12.012], [7.539, 0.433, 5.318], [5.524, 9.154, 5.289], [7.604, 2.882, 17.795], [8.316, 4.594, 7.73], [7.003, 8.029, 10.014], [4.426, 3.384, 8.612], [1.126, 1.553, 12.916], [7.156, 4.942, 8.858], [2.042, 2.598, 10.279], [0.412, 2.685, 6.629], [1.203, 8.597, 7.276], [1.874, 0.763, 8.254], [1.94, 2.366, 6.213], [7.176, 6.587, 9.179], [9.617, 5.998, 12.643], [10.326, 4.081, 6.064], [7.068, 9.426, 5.76], [8.041, 10.284, 8.359], [0.317, 2.795, 8.258], [5.486, 8.494, 9.846], [2.592, 0.831, 13.057], [9.375, 7.399, 7.31], [2.1, 6.208, 6.859], [9.219, 7.242, 5.692], [4.06, 9.236, 6.019], [2.875, 1.327, 7.064], [7.405, 4.191, 10.31], [3.12, 4.274, 8.284], [8.546, 5.795, 5.367], [6.951, 4.376, 11.858], [3.993, 7.806, 12.389], [1.636, 7.568, 6.086], [7.277, 7.833, 11.574], [5.764, 4.244, 8.259], [5.867, 5.586, 11.976], [3.296, 2.981, 11.238], [8.265, 1.59, 6.195], [4.161, 8.255, 9.023], [0.656, 6.9, 10.422], [4.549, 3.118, 10.211], [7.792, 9.472, 9.742], [0.289, 7.352, 5.159], [3.415, 0.221, 6.02], [9.958, 6.053, 11.075], [3.004, 8.834, 10.008], [9.588, 9.929, 8.023], [9.137, 7.33, 13.444], [2.412, 9.897, 12.352], [6.515, 3.197, 12.851], [7.849, 1.303, 7.774], [10.303, 8.498, 8.073], [2.657, 5.803, 8.333], [1.494, 5.957, 9.435], [7.112, 9.356, 7.392], [8.732, 4.411, 6.186], [4.313, 8.902, 7.57], [8.168, 8.371, 5.158], [1.05, 1.77, 9.306], [0.34, 0.357, 17.812], [10.499, 8.113, 9.61], [4.19, 2.051, 7.71], [7.878, 3.098, 5.693], [7.053, 2.278, 14.557], [5.261, 6.398, 14.5], [4.393, 4.999, 18.145], [5.301, 9.966, 15.99], [0.719, 4.084, 21.841], [4.422, 7.799, 17.634], [4.221, 4.084, 21.841], [0.72, 9.333, 21.842], [9.472, 1.675, 19.832], [9.469, 6.184, 16.24], [1.096, 5.672, 18.153], [7.72, 9.332, 21.841], [5.945, 9.373, 17.738], [2.354, 7.374, 17.774], [4.967, 6.199, 16.51], [4.222, 9.332, 21.841], [3.868, 0.806, 16.383], [5.971, 9.65, 20.022], [5.969, 1.677, 19.832], [9.472, 9.649, 20.021], [9.41, 2.513, 12.468], [2.298, 9.366, 16.712], [7.026, 7.013, 13.284], [2.47, 8.182, 21.412], [4.217, 6.892, 21.779], [7.067, 0.558, 13.718], [9.472, 2.933, 21.414], [7.281, 8.008, 17.198], [4.221, 5.517, 20.311], [7.723, 4.083, 21.842], [7.723, 6.891, 21.782], [4.222, 1.643, 21.788], [9.003, 7.305, 17.77], [2.47, 4.402, 20.023], [6.317, 4.656, 16.464], [7.151, 8.593, 14.412], [9.472, 4.397, 20.019], [5.971, 2.932, 21.415], [9.472, 8.182, 21.413], [10.25, 3.273, 17.319], [0.721, 6.891, 21.786], [4.222, 0.27, 20.316], [2.465, 6.928, 19.828], [0.431, 8.226, 17.834], [0.722, 1.642, 21.787], [3.043, 0.732, 14.579], [8.655, 9.914, 14.313], [5.542, 3.288, 17.755], [2.473, 1.68, 19.833], [3.641, 1.736, 12.225], [9.088, 1.476, 17.602], [2.471, 2.934, 21.416], [10.211, 9.284, 15.619], [8.653, 1.035, 15.669], [1.908, 4.061, 17.105], [5.972, 4.4, 20.023], [5.972, 6.926, 19.83], [8.622, 4.418, 16.793], [4.39, 0.199, 18.245], [1.544, 3.596, 15.319], [7.977, 5.657, 18.276], [7.722, 0.267, 20.314], [0.72, 5.519, 20.312], [9.643, 10.342, 12.651], [7.64, 0.11, 18.199], [7.721, 1.641, 21.784], [0.722, 0.27, 20.315], [2.902, 6.013, 16.332], [7.723, 5.517, 20.312], [9.474, 6.925, 19.83], [5.971, 8.182, 21.411], [2.472, 9.654, 20.024], [5.557, 2.105, 15.992], [0.263, 5.364, 13.538], [4.008, 5.824, 12.847], [8.572, 3.606, 14.96], [5.741, 9.795, 14.208], [10.402, 6.924, 14.831], [3.461, 2.693, 17.297], [0.035, 3.365, 13.99]]}, "structure_after_r2SCAN": {"cell_angstrom": [10.5, 10.5, 27.0], "elements": "Si O Si O O O O O O Si O O O O Si Si O Si O Si O O O O Si O Si Si O O Si O O Si Si Si O O O Si O Si O O O Si Si Si Si O O O O O O O O O O O Si Si O O Si O O Si O O O O Hf O O O O O O O O O O O Hf Hf Hf O Hf O O O O O Hf Hf O O Hf O Hf O O O Hf O O O O Hf Hf O O Hf O O O O Hf Hf O O Hf Hf O O Hf O O Hf O O O Hf Hf O O O Hf O Hf O Hf O O O In O Li Li O In", "tags": "11101010110010101110000110000110000010011010110111100110111000100001110011112122211211121222111221212222121122212221211121121112211112211221222211111111", "positions_angstrom": [[2.768, 8.328, 11.591], [0.005, 1.002, 10.316], [0.725, 8.99, 16.67], [9.895, 1.526, 6.086], [3.004, 4.093, 12.179], [2.95, 8.216, 5.364], [1.474, 7.333, 11.638], [3.954, 6.67, 8.789], [8.174, 4.924, 12.586], [10.213, 0.896, 11.927], [7.539, 0.433, 5.318], [5.524, 9.154, 5.289], [7.713, 2.338, 17.589], [8.316, 4.594, 7.73], [6.997, 8.011, 10.006], [4.426, 3.384, 8.612], [1.113, 1.369, 12.773], [7.155, 4.931, 8.833], [2.02, 2.554, 10.28], [0.412, 2.685, 6.629], [1.203, 8.597, 7.276], [1.874, 0.763, 8.254], [1.94, 2.366, 6.213], [7.158, 6.565, 9.168], [9.646, 5.686, 12.526], [10.326, 4.081, 6.064], [7.068, 9.426, 5.76], [8.041, 10.284, 8.359], [0.317, 2.795, 8.258], [5.487, 8.501, 9.845], [2.575, 0.641, 12.966], [9.375, 7.399, 7.31], [2.1, 6.208, 6.859], [9.219, 7.242, 5.692], [4.06, 9.236, 6.019], [2.875, 1.327, 7.064], [7.442, 4.085, 10.21], [3.12, 4.274, 8.284], [8.546, 5.795, 5.367], [6.93, 4.152, 11.738], [3.966, 7.566, 12.341], [1.636, 7.568, 6.086], [7.262, 7.736, 11.559], [5.764, 4.244, 8.259], [5.857, 5.36, 11.923], [3.304, 2.84, 11.228], [8.265, 1.59, 6.195], [4.163, 8.248, 9.022], [0.6, 6.814, 10.381], [4.545, 3.053, 10.198], [7.79, 9.461, 9.742], [0.289, 7.352, 5.159], [3.415, 0.221, 6.02], [9.928, 5.881, 10.96], [2.982, 8.742, 10.019], [9.588, 9.929, 8.023], [9.203, 7.033, 13.327], [2.401, 9.679, 12.358], [6.519, 2.889, 12.614], [7.849, 1.303, 7.774], [10.303, 8.498, 8.073], [2.657, 5.803, 8.333], [1.472, 5.914, 9.396], [7.112, 9.356, 7.392], [8.732, 4.411, 6.186], [4.313, 8.902, 7.57], [8.168, 8.371, 5.158], [1.034, 1.752, 9.289], [0.432, -0.195, 17.579], [10.47, 8.064, 9.604], [4.19, 2.051, 7.71], [7.878, 3.098, 5.693], [7.288, 1.835, 14.152], [5.423, 6.125, 14.445], [4.476, 4.574, 17.863], [5.382, 9.536, 15.679], [0.803, 3.515, 21.556], [4.455, 7.427, 17.549], [4.305, 3.516, 21.556], [0.804, 8.764, 21.556], [9.556, 1.106, 19.546], [9.502, 5.772, 16.066], [1.229, 5.108, 17.864], [7.804, 8.763, 21.555], [5.985, 8.936, 17.441], [2.469, 6.936, 17.503], [5.356, 5.918, 16.458], [4.306, 8.764, 21.556], [4.082, 0.473, 16.099], [6.055, 9.081, 19.736], [6.053, 1.108, 19.546], [9.556, 9.081, 19.735], [9.258, 2.025, 12.592], [2.301, 8.753, 16.406], [7.081, 6.717, 13.181], [2.554, 7.614, 21.127], [4.301, 6.324, 21.494], [7.219, 0.099, 13.338], [9.556, 2.364, 21.128], [6.993, 7.218, 16.897], [4.305, 4.949, 20.026], [7.807, 3.515, 21.556], [7.807, 6.322, 21.496], [4.306, 1.074, 21.503], [8.947, 6.878, 17.525], [2.554, 3.833, 19.738], [6.492, 4.234, 16.268], [7.246, 8.242, 14.355], [9.556, 3.828, 19.734], [6.055, 2.364, 21.129], [9.556, 7.613, 21.127], [10.24, 2.659, 17.008], [0.805, 6.322, 21.5], [4.306, -0.298, 20.03], [2.549, 6.36, 19.542], [0.443, 7.679, 17.646], [0.806, 1.073, 21.502], [2.953, 0.548, 14.5], [8.783, 9.453, 14.025], [5.734, 2.84, 17.475], [2.557, 1.111, 19.548], [3.633, 1.514, 12.114], [9.216, 0.95, 17.302], [2.555, 2.366, 21.131], [10.183, 8.717, 15.454], [8.793, 0.579, 15.334], [2.427, 3.846, 16.837], [6.056, 3.832, 19.738], [6.056, 6.357, 19.544], [8.753, 3.921, 16.629], [4.454, -0.29, 17.943], [1.724, 3.238, 15.185], [8.047, 5.179, 18.044], [7.806, -0.301, 20.029], [0.804, 4.951, 20.026], [9.857, 9.909, 12.407], [7.778, -0.584, 17.881], [7.805, 1.072, 21.498], [0.806, -0.299, 20.029], [3.124, 5.655, 16.059], [7.807, 4.948, 20.027], [9.558, 6.357, 19.544], [6.055, 7.614, 21.126], [2.556, 9.085, 19.739], [5.782, 1.671, 15.662], [0.289, 4.991, 13.371], [4.029, 5.616, 12.934], [8.634, 3.266, 14.772], [5.876, 9.423, 13.905], [10.464, 6.658, 14.728], [3.751, 2.254, 17.097], [0.122, 3.023, 13.962]]}, "run_times": ["melt and quench of 2 cells with the learned potential PET-MAD, 64 runs (152 atoms): 3,425 to 6,943 s each on 4 vCPUs (AMD EPYC, Intel Xeon).", "r²SCAN relaxation, 128 runs (152 atoms): 103 to 882 s each on 16 vCPUs (AMD EPYC, Intel Xeon).", "HSE06 single point, 4 runs (152 atoms): 341 to 690 s each on 16 vCPUs (AMD EPYC, Intel Xeon)."]}